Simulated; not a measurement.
{"reaction": "AlH2(NH2) → AlH2 + NH2", "what": "Loss of NH2 from amidodihydridoaluminium as a radical, in the gas", "ligands": {"NH2": "amido"}, "about": "Each species is calculated as one uncharged molecule in vacuum, in its lowest form found, whatever its form in a real solid, liquid or vapour. Molecules are chosen to fill series, and some have never been made.", "series": ["Loss of NH2 from MH2(NH2) as a radical, in the gas", "Loss of X from AlH2X as a radical, in the gas", "Loss of NH2 from Al(NH2)Z2 as a radical, in the gas"], "method": {"program": "The DFT code, in Gaussian basis sets, with all electrons and scalar relativity (X2C).", "structures": "Shapes, conformers and spins were searched with the learned potential OrbMol-v2. The lowest few of each spin were then relaxed in PBE0-D3(BJ), which also gave the harmonic vibrations. That used x2c-TZVPPall on C and H, and the energies' basis on other atoms.", "energies": "Single points on those structures, each with a search for lower electronic states, in x2c-TZVPPall (quadruple zeta from K on) with added diffuse functions, and with no counterpoise correction. Open shells are unrestricted, and so is a singlet where that lowers it. Each species has the spin that is lowest in ωB97M-V, which is the main method. ωB97M(2) is a double hybrid.", "CCSD(T)": "On restricted Hartree–Fock orbitals, in x2c-TZVPPall, plus MP2's change on going to x2c-QZVPPall with added diffuse functions. Hf to Hg instead have cc-pwCVTZ-PP and cc-pwCVQZ-PP, with core potentials. The valence is correlated, with any shells just under it, and the rest is frozen. It isn't extrapolated to a complete basis.", "thermal_terms": "An ideal gas at 1 bar, of rigid rotors with PBE0-D3(BJ)'s unscaled harmonic vibrations. The entropy of modes under about 100 cm⁻¹ is damped by Grimme's formula. Only one conformer counts, so entropies and free energies of floppy molecules are rough. All the methods share these terms, and the spin–orbit shift.", "charges_and_bond_orders": "Intrinsic charges and spin populations come from the DFT code's own form of intrinsic atomic orbitals, and bond orders are Wiberg–Mayer indices in similar orbitals.", "spin_orbit_coupling": "Only degenerate radicals' first-order lowering is counted, from their PBE0 orbitals, or for a free atom from the DFT code's built-in PBE atom."}, "check_against_measurements": "This reaction counts as unchecked, as the check had too few cases like it. On 36 measured main-group bond enthalpies (nearly all to H, halogens or alkyls, and none of them to Ga or In), ωB97M-V is off by a mean of 10 kJ/mol (3.1%), and passes the marks that were set beforehand.", "check_of_the_search": "Of 139 random reactions that were searched again, with 2.5 times the effort and other random starts, 0 of 263 species and 2 of 32 saddles came out over 4 kJ/mol lower. The largest fall in a barrier was 41 kJ/mol (13%). The reaction enthalpies moved by a mean of 0.1 kJ/mol (0.04%). That leaves out 1 whose repeat hadn't ended.", "products_less_reactants": {"enthalpy_at_298_K_kJ_per_mol": {"ωB97M-V": 465.7, "PBE0-D3(BJ)": 438.8, "r²SCAN-D4": 435.1, "ωB97M(2)": 463.4, "CCSD(T)": 456.7}, "agreement": "The 5 values agree on its sign. They span 31 kJ/mol, or 7% of ωB97M-V's.", "its_parts_kJ_per_mol": {"ωB97M-V electronic energy": 483.6, "spin–orbit shift": 0.0, "PBE0-D3(BJ) zero-point energy": -24.9, "heating to 298 K": 7.0}, "PBE0-D3(BJ)_entropy_at_298_K_J_per_mol_K": 157, "ωB97M-V_Gibbs_energy_at_1_bar_kJ_per_mol": {"298 K": 419, "500 K": 387, "700 K": 356}, "D3(BJ)_dispersion's_part_of_PBE0's_value_kJ_per_mol": 2.8}, "the_broken_bond_in_PBE0-D3(BJ)": {"ligand": "NH2", "distances_Å": {"Al–N": 1.766}, "bond_order": 1.02, "relaxed_force_constant_N_per_m": 396, "ligand's_intrinsic_charge_e": -0.39, "ligand's_Bader_charge_e": -0.8, "electronic_energy_to_part_the_unrelaxed_fragments_kJ_per_mol": 461, "their_relaxation_afterwards_kJ_per_mol": {"the rest": -2, "the ligand": -4}}, "ceilings_on_the_rate": {"method": "A rough ceiling, as no path was searched: the equilibrium constant, times the rate at which the two products would rejoin if every collision of hard spheres 5 Å across did so, and at most kT/h. A barrier to rejoining, a change of spin or the need to line up makes the real rate lower, perhaps by powers of ten. It's the forward rate alone, in the high-pressure limit, so a small molecule at a reactor's pressure can be far slower, and a surface far faster. The rates aren't checked against measurements, and an error of 10 kJ/mol changes one 8-fold at 300 °C. The methods share their entropies, whose error can be tenfold too, and isn't in the spread.", "200 °C": {"log10_of_the_rate_per_s": {"ωB97M-V": -33.1, "PBE0-D3(BJ)": -30.2, "r²SCAN-D4": -29.8, "ωB97M(2)": -32.9, "CCSD(T)": -32.2}, "spread_across_methods_in_powers_of_ten": 3.4, "in_ωB97M-V": {"set_by": "the products' parting", "ΔH_kJ_per_mol": 466, "log10_of_the_prefactor_of_exp(−ΔH/RT)_per_s": 18.3}}, "300 °C": {"log10_of_the_rate_per_s": {"ωB97M-V": -24.2, "PBE0-D3(BJ)": -21.8, "r²SCAN-D4": -21.4, "ωB97M(2)": -24.0, "CCSD(T)": -23.4}, "spread_across_methods_in_powers_of_ten": 2.8, "in_ωB97M-V": {"set_by": "the products' parting", "ΔH_kJ_per_mol": 465, "log10_of_the_prefactor_of_exp(−ΔH/RT)_per_s": 18.2}}, "400 °C": {"log10_of_the_rate_per_s": {"ωB97M-V": -18.0, "PBE0-D3(BJ)": -15.9, "r²SCAN-D4": -15.6, "ωB97M(2)": -17.8, "CCSD(T)": -17.3}, "spread_across_methods_in_powers_of_ten": 2.4, "in_ωB97M-V": {"set_by": "the products' parting", "ΔH_kJ_per_mol": 464, "log10_of_the_prefactor_of_exp(−ΔH/RT)_per_s": 18.1}}}, "species": [{"species": "AlH2(NH2)", "name": "amidodihydridoaluminium", "formula": "H4AlN", "spin": "singlet", "starts_relaxed": {"by the learned potential": 24, "by DFT, until clearly higher": 3}, "in_PBE0-D3(BJ)": {"bonds_to_the_centre": [{"ligand": "H", "count": 2, "distances_Å": {"Al–H": 1.582}, "bond_order": 0.92, "relaxed_force_constant_N_per_m": 214, "ligand's_intrinsic_charge_e": -0.24}, {"ligand": "NH2", "count": 1, "distances_Å": {"Al–N": 1.766}, "bond_order": 1.02, "relaxed_force_constant_N_per_m": 396, "ligand's_intrinsic_charge_e": -0.39}], "angles_degrees": {"H–Al–H": [124], "H–Al–N": [118]}, "centre's_charge_e": {"intrinsic": 0.87, "Bader": 2.29}, "dipole_moment_D": 1.14, "highest_filled_level_eV": -7.62, "orbital_gap_eV": 6.84, "zero_point_energy_kJ_per_mol": 101.8, "entropy_at_298_K_J_per_mol_K": 252, "strongest_harmonic_infrared_bands_[cm⁻¹,km/mol]": [[441, 203], [605, 149], [734, 121], [830, 194], [1934, 347]], "atoms_Å": "Al 0.000 0.000 0.000; H -0.380 0.913 -1.234; H 1.346 -0.821 0.121; N -1.155 -0.109 1.331; H -2.043 0.364 1.366; H -1.025 -0.657 2.165"}}, {"species": "AlH2", "name": "aluminium dihydride", "formula": "H2Al", "spin": "doublet", "⟨S²⟩_in_ωB97M-V": 0.751, "starts_relaxed": {"by the learned potential": 8, "by DFT, until clearly higher": 3}, "in_PBE0-D3(BJ)": {"bonds_to_the_centre": [{"ligand": "H", "count": 2, "distances_Å": {"Al–H": 1.601}, "bond_order": 0.94, "relaxed_force_constant_N_per_m": 193, "ligand's_intrinsic_charge_e": -0.22}], "angles_degrees": {"H–Al–H": [118]}, "centre's_charge_e": {"intrinsic": 0.43, "Bader": 1.45}, "centre's_intrinsic_spin_population": 0.88, "dipole_moment_D": 0.42, "highest_filled_level_eV": -5.61, "orbital_gap_eV": 3.4, "zero_point_energy_kJ_per_mol": 26.5, "entropy_at_298_K_J_per_mol_K": 214, "strongest_harmonic_infrared_bands_[cm⁻¹,km/mol]": [[760, 200], [1815, 93], [1857, 324]], "atoms_Å": "Al 0.000 0.000 0.000; H -0.313 0.909 1.281; H 1.532 -0.259 -0.386"}}, {"species": "NH2", "name": "aminyl radical", "formula": "H2N", "smiles": "[NH2]", "spin": "doublet", "⟨S²⟩_in_ωB97M-V": 0.753}], "run_times": ["search over shapes, conformers and spins, with the learned potential OrbMol-v2, 3 runs (3 to 6 atoms): 13 to 30 s each on 4 vCPUs (AMD EPYC).", "PBE0-D3(BJ) relaxations and vibrations, in the DFT code, 3 runs (3 to 6 atoms): 11 to 60 s each on 4 vCPUs (AMD EPYC).", "single points in four functionals, with PBE0's charges and bond orders, in the DFT code, 3 runs (3 to 6 atoms): 10 to 25 s each on 4 vCPUs (AMD EPYC).", "CCSD(T) in a triple-zeta basis, and MP2 in a quadruple-zeta one, in the DFT code, 3 runs (3 to 6 atoms): 6 to 10 s each on 4 vCPUs (AMD EPYC).", "PBE0-D3(BJ) single points of the two unrelaxed fragments, in the DFT code (3 atoms): 5 s on 4 vCPUs (AMD EPYC)."]}